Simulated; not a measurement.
{"formula": "Ni9ZnSi2", "space_group": "P4/mmm", "property": "electric field gradients and quadrupole couplings", "method": {"name": "r²SCAN", "program": "our DFT code", "known_error": "In our tests on 74 crystals, none a known magnet or with a U, 83 quadrupole couplings lay typically 10% from the measured ones, but small ones can be far off, and in four salts with nearly degenerate d orbitals Fe's Mössbauer splittings were mostly 1.6 to 3 times too large."}, "notes": ["The gradients are for atoms at rest. Vzz is the tensor's principal value of largest size. A coupling is the size of eQVzz/h, for the isotope's tabulated quadrupole moment Q (Stone, IAEA, INDC(NDS)-0833, 2021). A site's number counts its element's sites in the structure's order.", "The gradient at Ni1, Ni2, Ni3 and Ni4 is less sure than the known error says. In our repeats of gradients over 0.3 × 10²¹ V/m² that passed our other checks, our DFT code's and VASP's sizes differed by over a quarter at 17 of 48 sites of Ni and 12 of 44 of Ir, against 4% of all others.", "The gradients are those of the magnetic state, whose order, uneven filling of the orbitals or slight distortion can give a site a gradient or an asymmetry that the structure's symmetry forbids. Where it makes a site's atoms differ, the largest is given. An NQR line leaves out the hyperfine field of that order, which would split it.", "The remaining notes are on the crystal's structure and ground state.", "r²SCAN can give a metal moments that are too large, or that the real one lacks, and can choose the wrong order."], "caution": "Some of these results are doubtful; see the notes after them.", "values": {"sites": {"Ni1": {"Vzz_1e21_V_per_m2": 0.61, "asymmetry": 0.0, "isotope": "61Ni", "quadrupole_coupling_size_MHz": 2.39, "highest_NQR_line_MHz": 1.2}, "Ni2": {"Vzz_1e21_V_per_m2": -4.18, "asymmetry": 0.12, "isotope": "61Ni", "quadrupole_coupling_size_MHz": 16.4, "highest_NQR_line_MHz": 8.21}, "Ni3": {"Vzz_1e21_V_per_m2": -4.14, "asymmetry": 0.0, "isotope": "61Ni", "quadrupole_coupling_size_MHz": 16.2, "highest_NQR_line_MHz": 8.12}, "Ni4": {"Vzz_1e21_V_per_m2": -2.01, "asymmetry": 0.17, "isotope": "61Ni", "quadrupole_coupling_size_MHz": 7.88, "highest_NQR_line_MHz": 3.96}, "Zn": {"Vzz_1e21_V_per_m2": 0.53, "asymmetry": 0.0, "Vzz_axis": "along c", "isotope": "67Zn", "quadrupole_coupling_size_MHz": 1.55, "highest_NQR_line_MHz": 0.465}, "Si": {"Vzz_1e21_V_per_m2": -0.16, "asymmetry": 0.0}}}, "structure": {"cell": {"a": 3.489, "c": 10.465}, "sites": [["Ni", "1a", 0, 0, 0], ["Ni", "2e", 0, 0.5, 0.5], ["Ni", "2g", 0, 0, 0.3371], ["Ni", "4i", 0, 0.5, 0.173], ["Zn", "1c", 0.5, 0.5, 0], ["Si", "2h", 0.5, 0.5, 0.3323]], "relaxed_in": "r²SCAN", "starting_structure": "a calculated one, made by putting other elements into a structure from the Materials Project or the Crystallography Open Database and relaxing it with the learned potential PET-OMat"}, "ground_state": {"method": "r²SCAN", "program": "our DFT code", "energy_above_hull_meV_per_atom": 9, "magnetic_order": "ferromagnetic"}, "notes_on_the_results": {"notes": ["At Ni1, Ni2, Ni3, Ni4 and Si, a coarser mesh of k-points may change the gradient by up to a quarter, or by 0.04 × 10²¹ V/m² where it is small."]}, "run_times": {"this_property": ["Our DFT code, r²SCAN single point with electric field gradients, 2 runs (12 atoms, spin-polarised): 35 s (726 k-points) and 63 s (1,452 k-points) on 16 vCPUs (AMD EPYC)."]}}